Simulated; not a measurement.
{"series": "Ions by the loss of H from RuH(PF3)ₙ, in the gas", "what_changes": "the number of PF3 ligands, n", "about": "These values are gathered from the members' own records, and the series may have further members that aren't given here. A pair of members is compared in the methods that have both. The methods disagree on it if two put it in opposite orders, each by more than any stated margin, and it's otherwise too close to tell if one is within that margin. Signs are counted likewise. A percentage is null where the mean size is within the margin. Agreement between methods doesn't show that they're right.", "quantities": [{"quantity": "the threshold at 0 K of dissociative attachment, with the electron on what is lost, in eV", "methods_and_checks": ["A threshold is the least energy that an electron has to bring for the parts at rest, with no barrier or resonance calculated, and a negative one means that the step gives out energy. Single points in PySCF, in a triple-zeta basis with diffuse functions (quadruple zeta for CCSD(T)), on ωB97X-D3(BJ) structures, with a shared spin–orbit shift and, unless the value is vertical, zero-point energy. A member may never have been made. Each ion has the lowest form that any start reached. Other isomers weren't searched for, and may lie lower. Thresholds of attachment aren't checked against measurements."], "members": [{"member": "e⁻ + RuH → Ru + H⁻", "note": "One determinant may give only part of the spin–orbit lowering of the free Ru, so thresholds that produce it may be too high.", "ωB97M-V": 1.97, "PBE0-D3(BJ)": 1.98, "r²SCAN-D4": 2.03, "B2GP-PLYP-D3(BJ)": 2.02, "CCSD(T)": 1.91}, {"member": "e⁻ + RuH(PF3) → Ru(PF3) + H⁻", "ωB97M-V": 2.05, "PBE0-D3(BJ)": 2.15, "r²SCAN-D4": 2.18, "B2GP-PLYP-D3(BJ)": 2.26, "CCSD(T)": 2.2}, {"member": "e⁻ + RuH(PF3)2 → Ru(PF3)2 + H⁻", "note": "The methods disagree on the spin of Ru(PF3)2: the singlet is lower in r²SCAN-D4 and B2GP-PLYP-D3(BJ), by up to 0.31 eV. The relaxed Ru(PF3)2 is taken as the triplet in every method.", "ωB97M-V": 2.02, "PBE0-D3(BJ)": 2.13, "r²SCAN-D4": 2.16, "B2GP-PLYP-D3(BJ)": 2.31}, {"member": "e⁻ + RuH(PF3)3 → Ru(PF3)3 + H⁻", "note": "The triplet of Ru(PF3)3 lies too close to its singlet to be sure of its spin.", "ωB97M-V": 2.09, "PBE0-D3(BJ)": 2.18, "r²SCAN-D4": 2.13, "B2GP-PLYP-D3(BJ)": 2.08}, {"member": "e⁻ + RuH(PF3)4 → Ru(PF3)4 + H⁻", "ωB97M-V": 2.03, "PBE0-D3(BJ)": 2.15, "r²SCAN-D4": 2.11, "B2GP-PLYP-D3(BJ)": 2.08}], "agreement": {"margin": 0.05, "all methods": {"on_each_member's_sign": {"agree": 5, "disagree": 0}, "on_each_pair's_order": {"agree": 3, "disagree": 1, "too_close_to_tell": 6}}, "PBE0-D3(BJ) against ωB97M-V": {"on_each_member's_sign": {"agree": 5, "disagree": 0}, "on_each_pair's_order": {"agree": 3, "disagree": 0, "too_close_to_tell": 7}, "mean_difference": 0.086, "mean_absolute_difference_as_percent_of_the_mean_size": 4.2, "mean_absolute_difference_in_changes_between_members_as_percent_of_their_mean_size": 88.9}, "r²SCAN-D4 against ωB97M-V": {"on_each_member's_sign": {"agree": 5, "disagree": 0}, "on_each_pair's_order": {"agree": 3, "disagree": 0, "too_close_to_tell": 7}, "mean_difference": 0.09, "mean_absolute_difference_as_percent_of_the_mean_size": 4.4, "mean_absolute_difference_in_changes_between_members_as_percent_of_their_mean_size": 100.0}, "B2GP-PLYP-D3(BJ) against ωB97M-V": {"on_each_member's_sign": {"agree": 5, "disagree": 0}, "on_each_pair's_order": {"agree": 3, "disagree": 1, "too_close_to_tell": 6}, "mean_difference": 0.118, "mean_absolute_difference_as_percent_of_the_mean_size": 6.0, "mean_absolute_difference_in_changes_between_members_as_percent_of_their_mean_size": 281.5}, "CCSD(T) against ωB97M-V": {"on_each_member's_sign": {"agree": 2, "disagree": 0}, "on_each_pair's_order": {"agree": 1, "disagree": 0}, "mean_difference": 0.045, "mean_absolute_difference_as_percent_of_the_mean_size": 5.2, "mean_absolute_difference_in_changes_between_members_as_percent_of_their_mean_size": 262.5}}}, {"quantity": "the threshold at 0 K of dissociative ionisation, in eV", "methods_and_checks": ["A threshold is the least energy that an electron has to bring for the parts at rest, with no barrier or resonance calculated, and a negative one means that the step gives out energy. Single points in PySCF, in a triple-zeta basis with diffuse functions (quadruple zeta for CCSD(T)), on ωB97X-D3(BJ) structures, with a shared spin–orbit shift and, unless the value is vertical, zero-point energy. A member may never have been made. Each ion has the lowest form that any start reached. Other isomers weren't searched for, and may lie lower. The check that follows covers only the members that are marked as within it. On 16 measured thresholds of dissociative ionisation (of halomethanes, three hydrides and three carbonyls), ωB97M-V is off by a mean of 0.25 eV (2.1%), which passes the limit of 3% that was set beforehand, as do its trends."], "members": [{"member": "e⁻ + RuH → Ru⁺ + H + 2 e⁻", "note": "The spin–orbit shift, which is only rough for a transition metal's ions, is 0.16 eV for this value. One determinant may give only part of the spin–orbit lowering of the free Ru⁺, so thresholds that produce it may be too high.", "ωB97M-V": 9.62, "PBE0-D3(BJ)": 9.87, "r²SCAN-D4": 10.22, "B2GP-PLYP-D3(BJ)": 9.68, "CCSD(T)": 9.84}, {"member": "e⁻ + RuH(PF3)2 → Ru(PF3)2⁺ + H + 2 e⁻", "ωB97M-V": 9.91, "PBE0-D3(BJ)": 9.88, "r²SCAN-D4": 10.0, "B2GP-PLYP-D3(BJ)": 10.03}, {"member": "e⁻ + RuH(PF3)3 → Ru(PF3)3⁺ + H + 2 e⁻", "ωB97M-V": 10.09, "PBE0-D3(BJ)": 10.06, "r²SCAN-D4": 10.19, "B2GP-PLYP-D3(BJ)": 10.25}, {"member": "e⁻ + RuH(PF3)4 → Ru(PF3)4⁺ + H + 2 e⁻", "ωB97M-V": 10.18, "PBE0-D3(BJ)": 10.16, "r²SCAN-D4": 10.28, "B2GP-PLYP-D3(BJ)": 10.4}], "agreement": {"margin": 0.05, "all methods": {"on_each_member's_sign": {"agree": 4, "disagree": 0}, "on_each_pair's_order": {"agree": 4, "disagree": 1, "too_close_to_tell": 1}}, "PBE0-D3(BJ) against ωB97M-V": {"on_each_member's_sign": {"agree": 4, "disagree": 0}, "on_each_pair's_order": {"agree": 5, "disagree": 0, "too_close_to_tell": 1}, "mean_difference": 0.0425, "mean_absolute_difference_as_percent_of_the_mean_size": 0.8, "mean_absolute_difference_in_changes_between_members_as_percent_of_their_mean_size": 45.7}, "r²SCAN-D4 against ωB97M-V": {"on_each_member's_sign": {"agree": 4, "disagree": 0}, "on_each_pair's_order": {"agree": 4, "disagree": 1, "too_close_to_tell": 1}, "mean_difference": 0.223, "mean_absolute_difference_as_percent_of_the_mean_size": 2.2, "mean_absolute_difference_in_changes_between_members_as_percent_of_their_mean_size": 82.3}, "B2GP-PLYP-D3(BJ) against ωB97M-V": {"on_each_member's_sign": {"agree": 4, "disagree": 0}, "on_each_pair's_order": {"agree": 6, "disagree": 0}, "mean_difference": 0.14, "mean_absolute_difference_as_percent_of_the_mean_size": 1.4, "mean_absolute_difference_in_changes_between_members_as_percent_of_their_mean_size": 28.0}}}, {"quantity": "the threshold at 0 K of dissociative attachment, with the electron on what remains, in eV", "methods_and_checks": ["A threshold is the least energy that an electron has to bring for the parts at rest, with no barrier or resonance calculated, and a negative one means that the step gives out energy. Single points in PySCF, in a triple-zeta basis with diffuse functions (quadruple zeta for CCSD(T)), on ωB97X-D3(BJ) structures, with a shared spin–orbit shift and, unless the value is vertical, zero-point energy. A member may never have been made. Each ion has the lowest form that any start reached. Other isomers weren't searched for, and may lie lower. Thresholds of attachment aren't checked against measurements."], "members": [{"member": "e⁻ + RuH → Ru⁻ + H", "note": "One determinant may give only part of the spin–orbit lowering of the free Ru⁻, so thresholds that produce it may be too high.", "ωB97M-V": 1.79, "PBE0-D3(BJ)": 1.78, "r²SCAN-D4": 1.86, "B2GP-PLYP-D3(BJ)": 1.67, "CCSD(T)": 1.6}, {"member": "e⁻ + RuH(PF3)2 → Ru(PF3)2⁻ + H", "ωB97M-V": 0.88, "PBE0-D3(BJ)": 0.8, "r²SCAN-D4": 0.88, "B2GP-PLYP-D3(BJ)": 0.61}, {"member": "e⁻ + RuH(PF3)3 → Ru(PF3)3⁻ + H", "ωB97M-V": 0.31, "PBE0-D3(BJ)": 0.22, "r²SCAN-D4": 0.23, "B2GP-PLYP-D3(BJ)": -0.06}, {"member": "e⁻ + RuH(PF3)4 → Ru(PF3)4⁻ + H", "ωB97M-V": -0.11, "PBE0-D3(BJ)": -0.19, "r²SCAN-D4": -0.17, "B2GP-PLYP-D3(BJ)": -0.41}], "agreement": {"margin": 0.05, "all methods": {"on_each_member's_sign": {"agree": 3, "disagree": 1}, "on_each_pair's_order": {"agree": 6, "disagree": 0}}, "PBE0-D3(BJ) against ωB97M-V": {"on_each_member's_sign": {"agree": 4, "disagree": 0}, "on_each_pair's_order": {"agree": 6, "disagree": 0}, "mean_difference": -0.065, "mean_absolute_difference_as_percent_of_the_mean_size": 8.4, "mean_absolute_difference_in_changes_between_members_as_percent_of_their_mean_size": 3.8}, "r²SCAN-D4 against ωB97M-V": {"on_each_member's_sign": {"agree": 4, "disagree": 0}, "on_each_pair's_order": {"agree": 6, "disagree": 0}, "mean_difference": -0.0175, "mean_absolute_difference_as_percent_of_the_mean_size": 6.8, "mean_absolute_difference_in_changes_between_members_as_percent_of_their_mean_size": 8.1}, "B2GP-PLYP-D3(BJ) against ωB97M-V": {"on_each_member's_sign": {"agree": 3, "disagree": 1}, "on_each_pair's_order": {"agree": 6, "disagree": 0}, "mean_difference": -0.265, "mean_absolute_difference_as_percent_of_the_mean_size": 34.3, "mean_absolute_difference_in_changes_between_members_as_percent_of_their_mean_size": 12.4}}}]}